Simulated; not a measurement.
{"formula": "Mn2Co3Ge", "space_group": "Cmmm", "property": "orbital make-up of the electronic states", "method": {"name": "r²SCAN, with Löwdin's projections of the states", "program": "our DFT code", "known_error": "In our tests on 61 crystals, our DFT code and VASP agreed within 0.05 eV on a centre and 1 point on a share nine times in ten, but another choice of orbitals often changes a share by 10 to 60% of itself, and typically moves a centre by 0.1 eV, or by 0.3 for an early metal's d and 0.7 for a metal's p."}, "notes": ["Our DFT code projects the states on free atoms' orbitals, made orthogonal by Löwdin's method, and our own script averages over energy, so counts and shares are approximate.", "A shell's centre is the mean energy of the middle 80% of its filled states, over all its element's atoms, and its marks are the means around their 10% and 90% points. Its count includes its share of the bonds, so a formally empty shell has one too.", "Energies are from the Fermi level, and states are counted down to −12 eV, or −17 for Ge 4s and Ge 4p. A shell may have gaps between its marks, so its centre is a mean and needn't be a level. Weight in a distant band can pull a mark far out, and the centre too.", "Densities of states are of both spins, and are converged to about 5%, except beside narrow peaks and in dips. Those at the Fermi level are averaged over about 0.1 eV, so beside a steep edge they take in its tail.", "The rest of the states lies in shells that aren't named, such as most elements' outer s, or in no orbital, as between the atoms. Most metals' empty p shells aren't projected on, so their neighbours' counts and shares take in part of that weight.", "The remaining notes are on the crystal's structure and ground state.", "r²SCAN puts the magnetic metals Cr, Fe and Co too low in energy beside many of their compounds, so one that has been made can seem unstable, most of all where that element is among its competing phases.", "r²SCAN can give a metal moments that are too large, or that the real one lacks, and can choose the wrong order.", "r²SCAN's large moments on Mn made several metals' volumes over 5% too large in our tests."], "caution": "The crystal's structure or ground state is in some doubt; see the notes after the results.", "values": {"filled_shells": {"Mn 3d": {"electrons_per_atom": 5.7, "centre_eV": -2.18, "lower_mark_eV": -4.2, "upper_mark_eV": -0.6}, "Co 3d": {"electrons_per_atom": 7.9, "centre_eV": -1.82, "lower_mark_eV": -3.9, "upper_mark_eV": -0.6}, "Ge 4s": {"electrons_per_atom": 1.4, "centre_eV": -9.72, "lower_mark_eV": -11.8, "upper_mark_eV": -4.4}, "Ge 4p": {"electrons_per_atom": 3.2, "centre_eV": -4.49, "lower_mark_eV": -7.1, "upper_mark_eV": -1.5}}, "states_at_the_fermi_level_per_eV_per_atom": 0.52, "mean_states_per_eV_per_atom_in_ranges_from_the_fermi_level": {"−1.5 to 0 eV": 1.88, "−0.3 to 0 eV": 0.9, "0 to 0.3 eV": 0.35, "0 to 1.5 eV": 0.24}, "shares_at_the_fermi_level_percent": {"Co 3d": 51, "Mn 3d": 31, "Ge 4p": 4, "Ge 4s": 1, "the rest": 13}, "states_at_the_fermi_level_per_eV_per_atom_of_its_element": {"Mn 3d": 0.48, "Co 3d": 0.53, "Ge 4s": 0.029, "Ge 4p": 0.13}}, "structure": {"cell": {"a": 4.029, "b": 12.189, "c": 5.682}, "sites": [["Mn", "2a", 0, 0, 0], ["Mn", "2d", 0, 0, 0.5], ["Mn", "4i", 0, 0.3332, 0], ["Co", "4l", 0, 0.5, 0.2471], ["Co", "8n", 0, 0.1688, 0.2559], ["Ge", "4j", 0, 0.3414, 0.5]], "relaxed_in": "r²SCAN", "starting_structure": "a calculated one from the Alexandria database"}, "ground_state": {"method": "r²SCAN", "program": "our DFT code", "energy_above_hull_meV_per_atom": 59, "magnetic_order": "ferromagnetic"}, "notes_on_the_results": {"notes": ["Within 1.5 eV of the Fermi level the density of states, per eV and atom and averaged over about 0.1 eV, is highest (3.09) at −1.20 eV. It stays above half of that from −2.03 to −0.58 eV. Within 1.5 eV of the Fermi level it is lowest (0.18) at +1.20 eV.", "The remaining notes are on the crystal's structure and ground state.", "Another structure of this formula, one built by analogy with a form of Fe₂Co₃Ge, in space group P-3m1, lies 40 meV per atom below the crystal."]}, "run_times": {"this_property": ["Our DFT code, r²SCAN single point with density of states (12 atoms, 486 k-points, 3,468-point k-mesh for the density of states, spin-polarised): 1.8 min on 16 vCPUs (AMD EPYC)."]}}